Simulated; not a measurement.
{"formula": "Sr2SnO4", "space_group": "I4/mmm", "property": "point defect", "of": {"defect": "Sn on Sr's site"}, "method": {"name": "DD-RSH-CAM supercell at one k-point, with the atoms held where r²SCAN left them after a search in PBEsol, and corrected for its size", "program": "VASP 6.6.1, with our DFT code for the band gap and the permittivities, and pydefect 0.10.1 for the correction", "known_error": "This sort of defect wasn't checked systematically, but donors' levels deeper than 0.1 eV were 0.4 eV from measured ones on average, and anion vacancies' 0.2 eV."}, "notes": ["Charges from +2 to 0 were calculated, in a supercell of 63 atoms whose images lie 10.7 Å apart. There, at one mean-value k-point, away from Γ, VASP relaxed nine defect structures with PBEsol, and then, with r²SCAN, the best at each charge that the defect held. A relaxation stops, often at its first step in the second functional, once it is predicted to gain under 4 meV more in the first or 8 meV in the second, and that gain is counted. One that runs out of steps may have up to 50 meV left. The size correction (after Kumagai and Oba) uses a static permittivity of 12 to 28 by axis.", "VASP then ran DD-RSH-CAM on three of the defect's structures and on the perfect cell, with the atoms held. Those are the states that were stable in r²SCAN or might become so, and the hybrid hasn't tested any other charge. The valence-band top is the perfect cell's highest level, moved by r²SCAN's step from its k-point to the true top, and the gap of 6.0 eV is DD-RSH-CAM's by our DFT code. These values leave out spin–orbit coupling, which hardly changes the ground state's gap. DD-RSH-CAM's share of exact exchange falls from 100% at short range to 28% at long range, which is the inverse of the crystal's electronic permittivity, and is half way between at 0.3 Å.", "In our tests on nine oxides of Zn, Cd or main-group metals, DD-RSH-CAM's gap was always wider than the measured one, by 0.7 eV on average. So this gap may be too wide, and levels may lie nearer one edge or both than is given.", "The remaining notes are on the crystal's structure and ground state.", "The gap in r²SCAN is typically 20 to 30% too narrow, by our tests."], "caution": "Some of these results are doubtful; see the notes after them.", "structure": {"cell": {"a": 4.057, "c": 12.622}, "sites": [["Sr", "4e", 0, 0, 0.3537], ["Sn", "2a", 0, 0, 0], ["O", "4c", 0, 0.5, 0], ["O", "4e", 0, 0, 0.1633]], "relaxed_in": "r²SCAN", "starting_structure": "a calculated one from the Materials Project"}, "values": {"host_band_gap_eV": 6.03, "stable_charges": [2, 0], "further_charges_may_be_stable": true, "transition_levels": [{"charges": "+2/0", "above_valence_band_eV": 3.29, "below_conduction_band_eV": 2.75}]}, "ground_state": {"method": "r²SCAN", "program": "our DFT code", "energy_above_hull_meV_per_atom": 6, "magnetic_order": "none"}, "notes_on_the_results": {"notes": ["As the Fermi level rises through the gap, the defect's charge goes from +2 to 0. (+2/0) lies 3.29 eV above the valence-band top and 2.75 eV below the conduction-band bottom. It takes more than one electron at once (negative U), and there the charge +1 lies 0.61 eV higher. No negative state was found to be stable in the gap.", "Counting from the valence-band top, the study from r²SCAN's energies, in HSE06's gap of 4.5 eV, has (+2/0) at 2.24 eV. That puts (+2/0) 2.27 eV below HSE06's conduction-band bottom.", "At a charge of +2, it has 5 O at 2.00 to 2.12 Å, where Sr had 9 O at 2.40 to 2.88 Å (of which 4 O are now 3.32 to 3.35 Å away), and lies 0.3 Å off the site, and 4 O atoms have moved 0.8 Å towards the defect's site. At a charge of 0, it has 3 O at 2.10 to 2.25 Å, where Sr had 9 O at 2.40 to 2.88 Å (of which 6 O are now 3.02 to 3.41 Å away), and lies 0.5 Å off the site.", "No run was made at a negative charge, since the search stops where PBEsol shows no level of the defect's own for more electrons, so such a state isn't ruled out.", "Places off the site weren't searched at a charge of +2, and so small an ion may lie lower at one. Only the nearest neighbours are listed, so longer bonds may be left out.", "The remaining notes are on the crystal's structure and ground state.", "The crystal lies 6 meV per atom above another structure of this formula, one from the Materials Project in space group P4_2/ncm."]}, "run_times": {"this_property": ["Our DFT code, r²SCAN DFPT permittivity and Born charges with their ground state (7 atoms, 100 k-points, further k-points of its own for the field's response): 9 s on 4 vCPUs (AMD EPYC).", "Our DFT code, RPA@r²SCAN dielectric matrix at one q-point with its ground state (7 atoms, 9 k-points, 932 empty bands, 150 eV screening cutoff): 7 s on 16 vCPUs (AMD EPYC).", "Our DFT code, DD-RSH-CAM single point (7 atoms, 75 k-points): 12 s on 16 vCPUs (AMD EPYC).", "Our DFT code, DD-RSH-CAM's screened stand-in single point with band energies (7 atoms, 75 k-points, bands at 2 k-points): 22 s on 16 vCPUs (AMD EPYC).", "Our DFT code, r²SCAN single point (7 atoms, 100 k-points): 3 s on 4 vCPUs (AMD EPYC).", "Our DFT code, HSE06 single point with band energies (7 atoms, 75 k-points, bands at 2 k-points): 16 s on 16 vCPUs (AMD EPYC).", "Our DFT code, r²SCAN single point with band energies (7 atoms, 243 k-points, bands at 4 k-points): 4 s on 4 vCPUs (AMD EPYC).", "Our DFT code, r²SCAN DFPT Γ-point phonons, permittivity and Born charges with their ground state (7 atoms, 100 k-points, further k-points of its own for the field's response): 16 s on 4 vCPUs (AMD EPYC).", "pydefect, finite-size charge corrections, 8 runs: 2 to 3 s each on 4 vCPUs (AMD EPYC), summing to 20 s.", "Its runs, timed or not, include those on the perfect crystal, and the semilocal search for the defect's structures."]}}